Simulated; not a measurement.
{"formula": "Mg2CdO3", "space_group": "P-3m1", "property": "point defect", "of": {"defect": "Mg vacancy"}, "method": {"name": "r²SCAN supercell at one k-point, searched from several starting structures in PBEsol, corrected for its size, and set against HSE06's band edges", "program": "VASP 6.6.1, with our DFT code for the band edges and the permittivity, and pydefect 0.10.1 for the correction", "known_error": "This sort of defect wasn't checked systematically, but donors' levels deeper than 0.1 eV were 0.4 eV from measured ones on average, and anion vacancies' 0.6 eV, and localised holes were up to 0.8 eV too deep; formation energies were 0.5 eV off for Schottky and Frenkel pairs, nearly all in halides, and a like calculation of neutral oxygen vacancies was 0.8 eV off."}, "notes": ["Charges from +2 to −2 were calculated, in a supercell of 72 atoms whose images lie 9.9 Å apart. There, at one mean-value k-point, away from Γ, VASP relaxed 35 defect structures with PBEsol, and then, with r²SCAN, the best at each charge that the defect held. A relaxation stops, often at its first step in the second functional, once it is predicted to gain under 4 meV more in the first or 8 meV in the second, and that gain is counted. One that runs out of steps may have up to 50 meV left. The size correction (after Kumagai and Oba) uses a static permittivity of 12.3 to 13.3 by axis.", "At a charge of 0 or above, the vacancy's holes can bond the anions around it in many ways. So further starting structures brought those anions together, or moved one towards the empty site. The most promising new structures, if any, were also relaxed in r²SCAN, and count where it finds them clearly lower. A still lower one isn't ruled out.", "The remaining notes are on the crystal's structure and ground state.", "The gap in r²SCAN is typically 20 to 30% too narrow, by our tests."], "caution": "Some of these results are doubtful; see the notes after them.", "values": {"host_band_gap_eV": 3.65, "stable_charges": null, "transition_levels": [{"charges": "0/-1", "above_valence_band_eV": null, "below_conduction_band_eV": null}, {"charges": "-1/-2", "above_valence_band_eV": 1.63, "below_conduction_band_eV": 2.02, "kind": "hole localised at the defect"}], "formation_energy_with_fermi_level_at_valence_band_top_eV": {"+2": 3.14, "0": null, "-1": 4.87, "-2": 6.5}, "formation_energy_with_fermi_level_in_mid_gap_eV": 2.86, "growth_for_these_energies": {"favours_the_defect": "most", "chemical_potentials_from_elements_at_0_K_eV": {"Mg": -4.85}, "in_equilibrium_with": ["the phases into which the crystal would decompose, in its place", "O₂ gas at 1000 K and 1 bar", "solid MgO from the Materials Project"]}, "opposite_growth": {"chemical_potentials_from_elements_at_0_K_eV": {"Mg": -3.43}, "in_equilibrium_with": ["the phases into which the crystal would decompose, in its place", "elemental Cd", "solid CdO from the Materials Project", "solid MgO from the Materials Project"], "adds_to_formation_energy_eV": 1.41}, "unpaired_electrons": {"-1": 1, "-2": 0}, "capture_of_a_carrier": {"charge_before": -1, "captures": "electron", "zero_phonon_line_eV": 2.02, "relaxation_energy_eV": 1.11, "mean_phonon_energy_meV": 58, "huang_rhys_factor": 19.1, "classical_barrier_to_nonradiative_capture_eV": 0.18, "emission_peak_if_radiative_eV": 0.91, "emission_width_at_300_K_eV": 0.67}}, "structure": {"cell": {"a": 3.08, "c": 7.702}, "sites": [["Mg", "2d", "1/3", "2/3", 0.344], ["Cd", "1a", 0, 0, 0], ["O", "1b", 0, 0, 0.5], ["O", "2d", "1/3", "2/3", 0.8055]], "relaxed_in": "r²SCAN", "starting_structure": "a calculated one from the Open Quantum Materials Database"}, "ground_state": {"method": "r²SCAN", "program": "our DFT code", "energy_above_hull_meV_per_atom": 53, "magnetic_order": "none"}, "notes_on_the_results": {"notes": ["Aligned by the mean electrostatic potential, HSE06's valence-band top lies 0.80 eV below r²SCAN's, and its conduction-band bottom 0.13 eV above r²SCAN's, whose gap is 2.72 eV with the supercell's settings. Unless it is said below, a deep level stays put while those edges move, so its depth changes by that edge's shift.", "The level (0/−1) isn't given: a further hole may well be held like the one before it, but this method can't show how deeply. At the level (−1/−2) the hole is localised on a single O (one with 5 Mg neighbours). Its energy is taken from the orbital that it empties, in the distorted cell with that orbital filled, since r²SCAN would spread it out, and moves with the valence-band top from r²SCAN to HSE06.", "At a charge of −2, its 6 nearest O (at first 2.12 to 2.15 Å away) move about 0.15 Å outwards. At a charge of +2, one O atom nearby moves 1.9 Å, into the empty site, and then has 2 O at 1.50 Å. At a charge of −1 the defect has the localised hole. 75% of its orbital is on one O. The O's 5 bonds to Mg, of 2.02 to 2.10 Å, lengthen by between 0.07 and 0.20 Å.", "At a charge of 0 it or the atoms near it can rearrange, but the best such structure that was found misses being stable by 0.72 eV where it comes nearest: its 6 nearest O (at first 2.12 to 2.15 Å away) move by up to 0.3 Å outwards and 0.6 Å inwards, and two O have formed a bond of 1.57 Å.", "These energies put the crystal 53 meV per atom above its competing phases of other formulas, so it is taken as level with them, which narrows the chemical potentials' range or fixes them.", "At a charge of −1 the defect can capture an electron from the conduction-band bottom, which frees 2.02 eV. The atoms then move, by 1.5 amu^½ Å in mass-weighted distance, and give 1.11 eV to phonons, so the emission peaks at 0.91 eV. Of that relaxation, 0.37 eV is the correction for the cell's size, mostly for the ions' polarisation beyond it. The motion and its forces are only those within the cell. By the forces that set off that motion, the phonons' mean energy is 58 meV, and so the Huang–Rhys factor is 19. That makes the band 0.60 eV wide at half its height in the cold, and 0.67 eV at 300 K. The two states' parabolas cross 0.18 eV up, which is the classical barrier to capture without light. Any error in HSE06's gap passes into these energies. Stiff modes rule the phonons' mean energy, so the Huang–Rhys factor is a lower bound. In our tests in GaN, this method's emission peaks were 0.15 to 0.9 eV too low.", "These further numbers aren't settled. By r²SCAN's own states, at +2, +1, 0, −1 and −2, without the trapped one, the metastable (0/−1) lies 0.84 eV above the valence-band top, and (+1/−2) lies 0.87 eV above the valence-band top. A carrier in a wide orbital is counted from its band edge there, and moves with it from r²SCAN to HSE06. The energy of so spread a hole depends on the cell. At its one k-point, the perfect crystal's highest filled level lies 0.08 eV below the valence-band top.", "By this method a hole also traps itself in the perfect crystal, by 0.39 eV, so no more than the rest of its depth binds it to the defect. Whether a charge more positive than 0 is stable isn't known, since that turns on an energy that this method can't give.", "These numbers aren't settled, and are only for information. The charges that came out stable are +2, −1 and −2. With the Fermi level at the valence-band top, the formation energy came out at 3.88 eV at a charge of +1 and 4.70 eV or less at 0. A bound isn't a run's energy, but that of the next charge with a weakly bound carrier added. Counted from the valence-band top, the runs put the level (+2/−1) at 0.58 eV.", "O₂ is taken as no richer than at 1000 K and 1 bar, and all else is at 0 K. With the Fermi level less than 0.40 eV below the conduction-band bottom its energy is below zero, so it would form until it had pushed the Fermi level back. No growth is in equilibrium with so unstable a crystal. Its own atoms' chemical potentials are on average 0.05 eV higher than those that are used, and one element's may be many times that, which would shift the formation energies, but not the levels.", "Only the nearest neighbours are listed, so longer bonds may be left out. HSE06 often makes so wide a gap too narrow, by a few tenths of an eV or, in the widest, by over 2 eV, so levels may lie further from one edge or both than is given, and one just inside the true gap may be missed. The edges' error also passes into the formation energies of charged states, and of those with a shallow or localised carrier."]}, "run_times": {"this_property": ["Our DFT code, r²SCAN single point (6 atoms, 144 k-points): 4 s on 4 vCPUs (Intel Xeon 6975P-C).", "Our DFT code, HSE06 single point with band energies (6 atoms, 144 k-points, bands at 3 k-points): 22 s on 16 vCPUs (Intel Xeon).", "Our DFT code, r²SCAN single point with band energies (6 atoms, 400 k-points, bands at 4 k-points): 8 s on 4 vCPUs (Intel Xeon).", "Our DFT code, r²SCAN DFPT Γ-point phonons, permittivity and Born charges with their ground state (6 atoms, 243 k-points, further k-points of its own for the field's response): 14 s on 16 vCPUs (AMD EPYC).", "pydefect, finite-size charge corrections, 33 runs: 1 to 4 s each on 4 vCPUs (AMD EPYC), summing to 84 s.", "Its runs, timed or not, include those on the perfect crystal, and any on an element, but not those behind its hull of competing phases."]}}